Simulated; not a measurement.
{"formula": "CoAs", "space_group": "Pnma", "property": "electron–phonon coupling and superconductivity", "method": {"name": "An attempt at harmonic phonons and their coupling to the electrons by linear response in r²SCAN, without spin–orbit coupling, and then at the isotropic Eliashberg equations, with an assumed μ* of 0.13, the conventional value (arXiv:cond-mat/9604124), which we take at the phonons' root mean square energy", "program": "dft", "known_error": "In our tests on 39 superconductors it gave 0.3 to 5.5 times the measured transition temperature, and typically 1.3 times, on 20 its λ was typically 1.5 times the value inferred from experiment, and a few metals that hardly superconduct, or don't, got transitions of up to 12 K."}, "notes": ["The remaining notes are on the crystal's structure and ground state.", "r²SCAN puts the magnetic metals Cr, Fe and Co too low in energy beside many of their compounds, so one that has been made can seem unstable, most of all where that element is among its competing phases.", "r²SCAN can give a metal moments that are too large, or that the real one lacks, and can choose the wrong order."], "caution": "Some of these results are doubtful; see the notes after them.", "values": {"electron_phonon_coupling_lambda": null, "superconducting_temperature_K": null}, "structure": {"cell": {"a": 5.218, "b": 3.455, "c": 5.86}, "sites": [["Co", "4c", -0.0013, 0.25, 0.2054], ["As", "4c", 0.2034, 0.25, 0.5855]], "relaxed_in": "r²SCAN", "starting_structure": "a measured one from the Crystallography Open Database"}, "measured": ["The measured Sommerfeld coefficient is 6.83 mJ/K² per mole of formula units, from 4.5 to 7 K, from the heat capacity, on a single crystal (Campbell et al., arXiv:1802.04768, 2018).", "A measured coefficient includes the enhancement of the electrons' mass by phonons and by spin fluctuations."], "ground_state": {"method": "r²SCAN", "program": "dft", "energy_above_hull_meV_per_atom": 17, "magnetic_order": "ferromagnetic"}, "notes_on_the_results": {"notes": ["No value is given. The ground state has moments, which a run in PBEsol didn't keep, and this calculation is of the crystal without them.", "The run's numbers follow all the same. They may be far off.", "The DFT code relaxed the crystal again in r²SCAN, where its volume is 0.8% smaller and its cell's proportions change by 2%. Linear response gave its harmonic phonons and their coupling to the electrons, on a mesh that stands for a supercell 12 Å wide. The electrons' smearing of 0.4 eV, with which the phonons were calculated, can hide a weak charge-density wave. For the sums over the Fermi surface, the phonons and their coupling were interpolated onto a much denser mesh.", "Coupling: λ = 0.34, with 0.60 states per eV per atom at r²SCAN's Fermi level. The phonons that couple have a logarithmic mean of 21.0 meV and a root mean square of 23.2 meV, so λ⟨ω²⟩ = 183 meV². That product goes inversely as the mass of the atoms that move, so it weighs light atoms most, and compares the strength of scattering only between crystals of like masses. The highest phonon is 38.1 meV.", "Phonons under 22.6 meV give half of λ. By wavevector, the 39% of the zone that couples most strongly gives half. The three lowest of the 24 branches give 18%. By the atoms that move, Co gives 0.18 and As gives 0.16.", "Transition: the isotropic Eliashberg equations give none down to 0.1 K with an assumed repulsion of μ* = 0.13, and 0.31 K with 0.10. The anisotropic equations, which let the gap vary over the Fermi surface as it can in a clean crystal, and follow the density of states away from the Fermi level, give 0.16 K.", "The coupling makes the electrons 1 + λ = 1.34 times as heavy, and with that their heat capacity over the temperature is γ = 3.78 mJ/(mol K²) per formula unit. The bands alone give a plasma energy of E = 3.2 eV and a Fermi speed of v = 0.29 × 10⁶ m/s, in the mean over directions. With no isotropic transition, no gap, penetration depth or coherence length is given.", "With an eighth of the points on the mesh for the Fermi surface, λ comes out within 1%. The full mesh's density of states is within 3% of the converged one. The phonons' own mesh wasn't refined. At q = (0, 0, 0.5), q = (0, 0.5, 0), q = (0.5, 0, 0), q = (0.5, 0, 0.5), q = (0.5, 0.5, 0) and q = (0.5, 0.5, 0.5) in the reciprocal axes of the cell that is given, where a distortion would double the primitive cell, the phonons are merely interpolated, so an instability there could be missed."]}, "run_times": {"this_property": ["r²SCAN single point, 2 runs (8 atoms): 6 s (90 k-points) and 19 s (840 k-points) on 4 vCPUs (AMD EPYC).", "r²SCAN relaxation (8 atoms, 400 k-points, 7 steps): 7 s on 16 vCPUs (AMD EPYC).", "r²SCAN DFPT electron–phonon coupling with its ground state, Boltzmann resistivity and Eliashberg equations (8 atoms, 486 k-points, 18-point q-mesh, 9,216-point fine k- and q-mesh): 24 min on 60 vCPUs (Intel Xeon).", "Together these used 24 vCPU-hours."]}}